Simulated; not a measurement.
{"formula": "Ca2Ni2Al", "space_group": "C2/c", "property": "electric field gradients and quadrupole couplings", "method": {"name": "r²SCAN", "program": "our DFT code", "known_error": "In our tests on 74 crystals, 83 quadrupole couplings of various elements lay typically 10% from the measured ones, and within 25% four times in five, though small ones can be far off."}, "notes": ["The gradients are for atoms at rest. Vzz is the tensor's principal value of largest size. A coupling is the size of eQVzz/h, for the isotope's tabulated quadrupole moment Q (Stone, IAEA, INDC(NDS)-0833, 2021).", "The gradient at Ni is less sure than the known error says. In our repeats of gradients over 0.3 × 10²¹ V/m² that passed our other checks, our DFT code's and VASP's sizes differed by over a quarter at 17 of 48 sites of Ni and 12 of 44 of Ir, against 4% of all others."], "caution": "Some of these results are doubtful; see the notes after them.", "structure": {"cell": {"a": 9.394, "b": 5.651, "c": 7.492, "beta": 101.74}, "sites": [["Ca", "8f", 0.1493, 0.1301, 0.1477], ["Ni", "8f", 0.1316, 0.3642, 0.5033], ["Al", "4e", 0, 0.6064, 0.25]], "relaxed_in": "r²SCAN", "starting_structure": "a calculated one from the Alexandria database"}, "values": {"sites": {"Ca": {"Vzz_1e21_V_per_m2": 3.01, "asymmetry": 0.84, "isotope": "43Ca", "quadrupole_coupling_size_MHz": 2.97, "highest_NQR_line_MHz": 0.588}, "Ni": {"Vzz_1e21_V_per_m2": -3.18, "asymmetry": 0.27, "isotope": "61Ni", "quadrupole_coupling_size_MHz": 12.5, "highest_NQR_line_MHz": 6.3}, "Al": {"Vzz_1e21_V_per_m2": -1.64, "asymmetry": 0.46, "Vzz_axis": "at 16° to its shortest bond (to Ni)", "isotope": "27Al", "quadrupole_coupling_size_MHz": 5.8, "highest_NQR_line_MHz": 1.67}}}, "ground_state": {"method": "r²SCAN", "program": "our DFT code", "energy_above_hull_meV_per_atom": 35, "magnetic_order": "none"}, "notes_on_the_results": {"notes": ["By Löwdin's projections, Al's p orbital along the axis of Vzz holds 0.88 electrons, and the two across it 0.90 each on average. These counts move charge from anions to cations, so they compare only between sites with like neighbours, and to about 0.03 electron. In our tests an imbalance of under 0.2 electron followed the gradient poorly.", "At Ca and Ni, a coarser mesh of k-points may change the gradient by up to a quarter, or by 0.04 × 10²¹ V/m² where it is small.", "Where the asymmetry is near 1, Vzz's sign and axis say little."]}, "run_times": {"this_property": ["Our DFT code, r²SCAN single point with electric field gradients, 2 runs (10 atoms): 54 s (1,008 k-points) and 1.7 min (2,250 k-points) on 16 vCPUs (Intel Xeon).", "Our DFT code, r²SCAN single point (10 atoms, 486 k-points): 21 s on 16 vCPUs (Intel Xeon).", "Together these used 47 vCPU-minutes."]}}